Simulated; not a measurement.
{"title": "A matched pair for the selective deposition of Ru: Ru(cymene)(chd), with aniline as the inhibitor, on TiN(100) and on SiO₂", "precursor": "Ru(cymene)(chd) [(1,3-cyclohexadiene)(p-cymene)ruthenium]", "inhibitor": "aniline", "co-reactant": "H₂ [hydrogen]", "series": ["Selective deposition: each precursor, after aniline, on two surfaces. The first is bare TiN(100), and the second is amorphous SiO₂ with 4.1 OH per nm²", "Selective deposition: Ru(cymene)(chd) [(1,3-cyclohexadiene)(p-cymene)ruthenium], after each inhibitor, on two surfaces. The first is bare TiN(100), and the second is amorphous SiO₂ with 4.1 OH per nm²"], "method": "Plane-wave PAW DFT, on periodic slabs. Learned potentials quenched any glass and proposed the poses and paths, and r²SCAN+rVV10 refined the lowest, so it gives the structures, bond lengths and charges. The other functionals' energies are single points on those structures, with hybrids only where the slab has a gap. A lower pose or path may exist, and only a few sorts of first reaction were searched. On a layer those were up to three sorts at what is left of the surface, and one attack on the inhibitor.", "known_errors": "Such calculations failed our test of whether they predict a measured selectivity. A kinetic rule, which we fixed beforehand, turned their energies into a call of growth on one surface, on the other, or with no selectivity. It was right for 22 of 50 published cases (44%), where always saying “no selectivity” is right for 25. Of the 25 selective cases it got 6 and had 3 backwards, and it called 9 of the other 25 selective. Where all the functionals agreed it was right for 19 of 38. On 24 further cases it got 11, as does that same guess. This tests the slabs, the energies and that rule together, and says nothing of any one energy's accuracy. The simpler comparisons of rates that are given here weren't tested themselves, and neither they nor the methods' agreement should be read as a forecast of whether or where a film grows. Each surface is one small, ideal patch, which is taken to stay as it is. A rate is that of the most reactive site that was found, however scarce, so a face with few such sites can seem as reactive as one with many. Steps, grain boundaries, dirt, later reactions, the precursor's decomposition in the gas and the growth of nuclei are left out, so a ratio of first steps' rates isn't a film's selectivity. This method's transition states missed our check against measurements: r²SCAN+rVV10 put 18 of 19, mostly of small molecules on silicon and metals, lower against the gas than experiments do, and was off by 0.38 eV on average (76% of their mean size, or 3.7 decades in a rate at 250 °C), and rev-vdW-DF2 by 0.30 eV (59%). A second check judged r²SCAN+rVV10's mean errors by pass marks that we fixed beforehand. Its measurements are mostly of small molecules, and its desorptions mostly of weakly bound ones, near 200 K. The 55 free-energy barriers to desorption from metals were 22% off, mostly too high, which passes, but is no better than guessing one value for all (rev-vdW-DF2 was 30% off, mostly too low, and misses). Without Au and Ag r²SCAN+rVV10's error is 32%, which would miss. The 31 on bare oxides and graphite were 18% off, which passes (rev-vdW-DF2 was 29% off, and misses). The 20 prefactors of desorption were 1.5 decades off, mostly too high, which only just passes, but is no better than guessing one value for all. The 16 free-energy barriers to a first reaction on metals were 26% off, mostly too low, which misses (rev-vdW-DF2 was 26% off, mostly too low, and misses). The 14 free-energy barriers to a layer's decomposition on metals were 51% off, mostly too high, which misses, and is no better than guessing one value for all (rev-vdW-DF2 was 50% off, and misses). The worst was four times too high, in a perfect layer that left its fragments no free site, and 3 more layers gave no value. The 10 chances that a precursor reacts at a collision were 4.2 decades off, too high in 8, which misses, and is no better than guessing one value for all (rev-vdW-DF2 was 4.0 decades off, too high in 8, and misses). About half of those references are our estimates from the dose that saturates a face, whereas the calculation is for its best site. The 12 chances that H₂ or CH₄ reacts at a collision with a metal were 1.6 decades off, too high in 12, which passes (rev-vdW-DF2 was 1.0 decades off, too high in 10, and passes). The 43 full layers' densities were 27% off, which misses. On metals the outcome was right for 42 of 43 molecules that react on heating, and 18 of 27 that leave whole, which misses. Another 5 of its slowest cases hadn't ended. No rate was checked for a precursor of Mo, Ru or Hf, on a native oxide, or for any precursor on a layer. The SiO₂ slab isn't in its lowest form. The values here count from the slab as it was prepared, unless they say otherwise.", "definitions": "Energies are electronic ones, in eV, with no zero-point term. A binding energy, a top and a reaction energy count from the surface and the molecule apart, and are negative where they lie lower. A reaction's top is its highest saddle, or what stands in for one, and its products may lie higher still. Its barrier is that top above the whole molecule's bound state, as it's given. No barrier was searched between that state and the gas or a path's start, so the desorption barrier is taken as the binding's size. A reaction's values are those of the site where its path was followed, and its product may lie lower at another. A table of the fastest reaction's rates takes each method's own fastest at each temperature. But on a layer each reaction's way in from the gas was followed too, and gives the top where it's the harder step. A layer's loss counts from the intact layer, with any co-reactant apart. It's that of one of the better-held molecules, so a weaker one may go sooner, and the last ones later. A method that has no value for it is given r²SCAN+rVV10's in the fates. Those and the uptakes are a freshly dosed layer's, before any co-reactant. A star marks what is bound to the surface, and ·H a molecule or ligand that has taken up a hydrogen.", "rates": {"about": "Rates are by transition-state theory, from each named method's energies on r²SCAN+rVV10's structures, with a value for each temperature. The spread is the range of the methods' logarithms. rev-vdW-DF2 and optB88-vdW are close kin, so their agreement shows little. Gases are ideal, with their translation, rigid rotation, symmetry number and spin. Calculated vibrations are r²SCAN+rVV10's harmonic ones, of the whole molecule and of the surface's light atoms that it engages. A small imaginary one counts as real, and any under 50 cm⁻¹ is raised to that. Estimated vibrations come from a rule of ours, which turns a gas's rigid motions into soft vibrations and is fitted to calculated ones, so their prefactors are only typical ones. On 919 calculated states, most of them outside that fit, it misses the free energy's thermal part by 12% on average (about 13-fold in a rate at 280 °C), and by far more with bulky ligands, so it's shifted to match a like calculated state where there is one. For a bulky precursor that is bonded or reacting on an insulator's layer, that shift instead comes from fits of ours to how tightly its structure is held, made on about 4,000 calculated states. With each face left out in turn, they miss those states' thermal part by 5% on average (about threefold in a rate at 250 °C). They're less sure in the most crowded states, and at a top that is no saddle. On a conductor's layer the same fits are used, and are less sure, since they were made on insulators. They're corrected there by half of their mean miss on the clean face, for that precursor or else for others. Every site is taken to cover 0.2 nm², to match the calculated one, to ignore its neighbours and to trap each molecule that strikes it while it's empty. Desorption follows from that by detailed balance. “At once” marks a constant over kT/h, about 10¹³ s⁻¹, where this theory fails and no spread is given. A reaction's rate is how fast an unreacted site is converted for good, if that were its only reaction. A product can fall back until its by-product leaves, or until a further step uses it up, which is assumed to take a second. Only the time that a site spends unreacted is counted, so a rate can exceed that step's. A layer's group that leaves as a molecule counts as lost only once it's in the gas. An H atom that splits off an arriving molecule on a metal is assumed not to return. The rate includes the wait for a molecule, so it can't exceed the collisions, and methods that all reach that limit may still differ on the barrier. Tunnelling, other conformers and a weakly bound molecule's free gliding are left out, so the spread isn't the whole error. These are single steps on an ideal face, and not rates of growth.", "celsius": [150, 250, 350], "pressures_Pa": {"precursor": 10, "inhibitor": 100, "co-reactant": 100}}, "surfaces": {"TiN(100)": {"is": "bare TiN(100)", "work_function_eV": {"r²SCAN+rVV10": 2.79}}, "SiO₂": {"is": "amorphous SiO₂ with 4.1 OH per nm²", "note": "This is one patch of 1.5 nm² of one glass, whose sites differ from each other and from other patches'. It has strained small rings, and hollows about 5 Å deep.", "slab's_band_edges_from_the_vacuum_eV": {"r²SCAN+rVV10": {"highest_filled": -8.15, "lowest_empty": -1.93}, "HSE06-D3(BJ)": {"highest_filled": -9.09, "lowest_empty": -1.75}}}}, "precursor_on_the_clean_surfaces": {"SiO₂": {"cell": "1.45 nm², 101 atoms before the gas, 1×1 k-points and 540 eV", "whole_molecule": {"held_by": "no bond or hydrogen bond, going by distances", "shortest_distances_Å": {"its Ru to the face's H": 2.72}, "its_most_stretched_bond": "Ru–C, by 3%", "bader_charge_of_the_bound_molecule_e": 0.1, "binding_energy_eV": {"r²SCAN+rVV10": -1.28, "rev-vdW-DF2": -1.12, "optB88-vdW": -1.56, "HSE06-D3(BJ)": -1.37, "ωB97M-V": -1.41, "spread": "0.44 eV (34%)"}, "vibrations": "calculated"}, "fastest_reaction_by_r²SCAN+rVV10_at_250_C": {"equation": "O–H* + Ru(cymene)(chd) → O–Ru(cymene)(chd·H)*", "doubts": ["Some of these results are doubtful; see the notes after them."], "sort": "addition of the face's O–H to its chd ligand and its Ru", "lengths_at_its_top_Å": {"O–H, parting": 2.16, "H–C, forming": 1.1, "Ru–O, forming": 3.05}, "bader_charge_of_the_gas's_atoms_at_its_end_e": 0.79, "reaction_energy_eV": {"r²SCAN+rVV10": -1.26, "rev-vdW-DF2": -1.03, "optB88-vdW": -1.51, "HSE06-D3(BJ)": -1.16, "ωB97M-V": -1.32, "spread": "0.48 eV (38%)"}, "vibrations": "calculated", "log10_prefactor_per_second_at_250_C": 12.0, "notes_on_the_results": {"doubts": ["By r²SCAN+rVV10 at 250 °C its product mostly falls back, so its rate rests on the assumed further step, and would be higher if that is quicker.", "Its saddle is very loose, or another motion's."]}}, "other_reactions": [{"equation": "O–H* + Ru(cymene)(chd) → O–Ru(chd)(cymene·H)*", "doubts": ["Some of these results are doubtful; see the notes after them."], "notes_on_the_results": {"doubts": ["At 250 °C its product mostly falls back.", "A path with a saddle 0.20 eV lower was passed over, for its poorer product or its other stages.", "Its reaction energy is that of a lower form of the product, to which no way was calculated."]}}, {"equation": "Ru(cymene)(chd) → Ru(cymene)* + chd, with further changes of bonds", "doubts": ["Some of these results are doubtful; see the notes after them."], "notes_on_the_results": {"doubts": ["Its saddle is very loose, or another motion's.", "Bonds other than its own changed too, and the energies include that."]}}]}}, "inhibitor_on_the_clean_surfaces": {"TiN(100)": {"cell": "1.16 nm², 104 atoms before the gas, 3×3 k-points and 510 eV", "whole_molecule": {"held_by": "1 bond between its N and the face's Ti", "shortest_distances_Å": {"its N to the face's Ti": 2.37}, "bader_charge_of_the_bound_molecule_e": -0.05, "binding_energy_eV": {"r²SCAN+rVV10": -1.35, "rev-vdW-DF2": -1.16, "optB88-vdW": -1.31, "spread": "0.19 eV (14%)"}, "vibrations": "calculated", "desorption": {"log10_prefactor_per_second_at_250_C": 17.6, "log10_rate_constant_per_second": {"r²SCAN+rVV10": [2.8, 5.7], "rev-vdW-DF2": [5.0, 7.5, 9.1], "optB88-vdW": [3.2, 6.0, 7.9]}}}, "fastest_reaction_by_r²SCAN+rVV10_at_250_C": {"equation": "aniline → NHPh* + H*, by N–H scission, with the H going to the face's N", "doubts": ["Some of these results are doubtful; see the notes after them."], "sort": "scission of its N–H bond at the face's N", "lengths_at_its_top_Å": {"N–H, parting": 1.37, "H–N, forming": 1.25}, "bader_charge_of_the_gas's_atoms_at_its_end_e": -0.31, "reaction_energy_eV": {"r²SCAN+rVV10": -0.71, "rev-vdW-DF2": -0.42, "optB88-vdW": -0.57, "spread": "0.29 eV (41%)"}, "vibrations": "calculated and estimated", "log10_prefactor_per_second_at_250_C": 12.7, "notes_on_the_results": {"doubts": ["By r²SCAN+rVV10 at 250 °C its H could return within a second, so its rate holds only if that H is carried off."]}}, "other_reactions": [{"equation": "aniline → C₆H₆N* + H*, by C–H scission, on the face's metal atoms", "doubts": ["Some of these results are doubtful; see the notes after them."], "r²SCAN+rVV10": {"reaction_energy_eV": -0.55}, "notes_on_the_results": {"doubts": ["Its reaction energy is that of a lower form of the product, to which no way was calculated."]}}, {"equation": "aniline → C₆H₆N* + H*, by C–H scission, with the H going to the face's N", "r²SCAN+rVV10": {"reaction_energy_eV": -0.03}, "notes_on_the_results": {"doubts": ["At 250 °C its product mostly falls back."]}}]}, "SiO₂": {"cell": "1.45 nm², 101 atoms before the gas, 1×1 k-points and 540 eV", "whole_molecule": {"held_by": "1 hydrogen bond between its N and the face's H", "shortest_distances_Å": {"its N to the face's H": 1.73}, "bader_charge_of_the_bound_molecule_e": 0.11, "binding_energy_eV": {"r²SCAN+rVV10": -1.13, "rev-vdW-DF2": -1.03, "HSE06-D3(BJ)": -1.16, "ωB97M-V": -1.17}, "vibrations": "calculated", "desorption": {"log10_prefactor_per_second_at_250_C": 17.4, "log10_rate_constant_per_second": {"r²SCAN+rVV10": [7.5, 9.0], "rev-vdW-DF2": [6.3, 8.5, 9.9], "optB88-vdW": [5.8, 7.7], "HSE06-D3(BJ)": [7.2, 8.8], "ωB97M-V": [8.7]}}}, "fastest_reaction_by_r²SCAN+rVV10_at_250_C": {"equation": "OH* + aniline → NHPh* + H₂O", "doubts": ["Some of these results are doubtful; see the notes after them."], "sort": "condensation of its N–H with the face's O–H group", "lengths_at_its_top_Å": {"N–H, parting": 1.34, "O–H, parting": 1.34, "Si–N, forming": 1.85, "H–O, forming": 1.18}, "desorption_barrier_of_the_by_product_eV": {"r²SCAN+rVV10": 0.5, "rev-vdW-DF2": 0.38, "optB88-vdW": 0.46, "HSE06-D3(BJ)": 0.39, "ωB97M-V": 0.47, "spread": "0.12 eV (24%)"}, "vibrations": "calculated", "log10_prefactor_per_second_at_250_C": 11.8, "notes_on_the_results": {"doubts": ["An approximate top stands in for its transition state, so its rate is rough.", "Its top is a saddle that a separate search of ours found, and wasn't converged again here."]}}, "other_reactions": [{"equation": "aniline → NHPh* + H*, by N–H scission, opening one of the face's Si–O bonds", "r²SCAN+rVV10": {"reaction_energy_eV": -0.46}, "notes_on_the_results": {"doubts": ["At 250 °C its product mostly falls back."]}}]}}, "inhibitor_layers": {"TiN(100)": {"form": "a layer of C₆H₆N from aniline, held by N–Ti bonds (aniline → C₆H₆N* + ½ H₂)", "doubts": ["Some of these results are doubtful; see the notes after them."], "molecules_in_the_cell": 8, "height_Å": 6.5, "bonds_to_the_face": {"N–Ti": {"for_each_molecule": 1.0, "mean_Å": 1.97}}, "share_of_the_face_hidden_from_above": 0.92, "widest_opening_from_above_Å": 0.9, "widest_opening_with_one_missing_Å": 2.0, "energy_of_adding_the_first_eV": {"r²SCAN+rVV10": -1.27, "rev-vdW-DF2": -0.99, "optB88-vdW": -1.19, "spread": "0.28 eV (22%)"}, "loss_by_H₂": {"equation": "C₆H₆N* + H₂ → aniline + H*", "note": "In r²SCAN+rVV10 its top is crossed far faster than this, and the rate is set by the escape of what leaves.", "reaction_energy_with_the_by_product_adsorbed_eV": {"r²SCAN+rVV10": -0.02, "rev-vdW-DF2": 0.06, "optB88-vdW": 0.09, "spread": "0.11 eV"}, "reaction_energy_with_the_by_product_in_the_gas_eV": {"r²SCAN+rVV10": 1.66, "rev-vdW-DF2": 1.6, "optB88-vdW": 1.86, "spread": "0.26 eV (16%)"}, "vibrations": "calculated", "log10_rate_per_molecule_per_second": {"r²SCAN+rVV10": [-11.3, -7.4, -4.8], "rev-vdW-DF2": [-10.7, -6.9], "optB88-vdW": [-13.8, -6.5]}}, "notes_on_the_results": {"doubts": ["The program warned of the cell with 4 molecules (density in vacuum).", "The program warned of the cell with 5 molecules (density in vacuum).", "The program warned of the cell with 6 molecules (density in vacuum).", "The program warned of the cell with 7 molecules (density in vacuum).", "The program warned of the cell with 8 molecules (density in vacuum).", "The program warned of the cell with 9 molecules (density in vacuum).", "The program warned of the layer with a hole (density in vacuum)."]}}, "SiO₂": {"form": "a layer of C₆H₆N from aniline, held by N–Si bonds, in place of some of the face's OH (aniline + OH* → C₆H₆N* + H₂O)", "molecules_in_the_cell": 5, "molecules_per_nm2": 3.4, "bonds_to_the_face": {"N–Si": {"mean_Å": 1.7}}, "hydrogen_bonds": {"the face's O–H to its N": {"for_each_molecule": 0.2, "mean_Å": 1.78}, "its N–H to the face's O": {"for_each_molecule": 0.2, "mean_Å": 2.17}}, "share_of_the_face_hidden_from_above": 0.81, "widest_opening_from_above_Å": 3.2, "widest_opening_with_one_missing_Å": 4.3, "energy_of_adding_the_first_eV": {"r²SCAN+rVV10": 0.11, "rev-vdW-DF2": 0.12, "optB88-vdW": -0.07, "HSE06-D3(BJ)": -0.05, "ωB97M-V": 0.0, "spread": "0.19 eV (173%)"}, "notes_on_the_results": {"doubts": ["By r²SCAN+rVV10 this form wouldn't be taken up in 100 s at 100 Pa and then stay for a second, between 100 and 300 °C, so the layer may not form.", "At 200 °C, with the inhibitor at 100 Pa and what it gives off at 0.1 Pa, this layer's free energy is about 0.4 eV a cell above that of a layer of 1 molecule, by r²SCAN+rVV10 and a lone molecule's thermal terms. So it would fill only with more of the inhibitor, or less of that gas."]}}}, "precursor_on_a_full_layer": {"TiN(100)": {"cell": "1.78 nm², with 264 atoms in the slab and its layer, 2×2 k-points and a cutoff of 510 eV", "whole_molecule": {"held_by": "no bond or hydrogen bond, going by distances", "shortest_distances_Å": {"its C to an inhibitor's H": 2.47}, "bader_charge_of_the_bound_molecule_e": 0.0, "binding_energy_eV": {"r²SCAN+rVV10": -0.63, "rev-vdW-DF2": -0.55, "optB88-vdW": -0.83, "spread": "0.28 eV (44%)"}, "vibrations": "estimated", "desorption": {"log10_rate_constant_per_second": {"r²SCAN+rVV10": [12.8, "at once", "at once"], "rev-vdW-DF2": ["at once", "at once", "at once"], "optB88-vdW": [10.4, 12.0, "at once"]}}}}, "SiO₂": "It wasn't calculated, since this layer isn't shown to stay at any of these temperatures, by any of the methods."}, "precursor_on_a_layer_with_one_molecule_missing": {"TiN(100)": {"cell": "1.78 nm², with 251 atoms in the slab and its layer, 2×2 k-points and a cutoff of 510 eV", "whole_molecule": {"held_by": "no bond or hydrogen bond, going by distances", "shortest_distances_Å": {"its H to an inhibitor's H": 2.14}, "height_of_its_Ru_above_the_undisturbed_layer's_highest_heavy_atom_Å": 2.2, "bader_charge_of_the_bound_molecule_e": 0.0, "binding_energy_eV": {"r²SCAN+rVV10": -0.94, "rev-vdW-DF2": -0.82, "optB88-vdW": -1.17, "spread": "0.35 eV (37%)"}, "vibrations": "estimated", "desorption": {"log10_prefactor_per_second_at_250_C": 18.9, "log10_rate_constant_per_second": {"r²SCAN+rVV10": [9.0, 10.9, 12.2], "rev-vdW-DF2": [10.5, 12.1, "at once"], "optB88-vdW": [6.3, 8.7, 10.3], "spread": [3.4, null]}}}, "fastest_reaction_by_r²SCAN+rVV10_at_250_C": {"equation": "[C₆H₆N]* + Ru(cymene)(chd) → [C₆H₆N]Ru(cymene)* + chd, where the inhibitor's group is in square brackets", "doubts": ["Some of these results are doubtful; see the notes after them."], "sort": "an attack at a lone pair of the inhibitor's N", "lengths_at_its_top_Å": {"Ru–C, parting": 2.65, "Ru–N, forming": 2.33}, "reaction_energy_with_the_by_product_in_the_gas_eV": {"r²SCAN+rVV10": 1.94, "rev-vdW-DF2": 2.04, "optB88-vdW": 1.81, "spread": "0.23 eV (12%)"}, "vibrations": "estimated", "log10_prefactor_per_second_at_250_C": 11.7, "notes_on_the_results": {"doubts": ["Its saddle wasn't followed down to the reactants and the products.", "In the learned potential its products didn't keep the equation's bonds while they lay together on the surface, so only their energy apart is given."]}}}, "SiO₂": "It wasn't calculated, since this layer isn't shown to stay at any of these temperatures, by any of the methods."}, "run_times": {"about": "Measured hours of all the calculations that this pair draws on, most of which other records share. A card is a GPU.", "programs": ["dft", "dft", "PET-MAD-S 1.6.0", "dft-python", "simple-dftd3 1.7"], "r²SCAN+rVV10": {"core_hours": 2288.14}, "rev-vdW-DF2": {"core_hours": 169.4}, "optB88-vdW": {"core_hours": 179.5}, "HSE06-D3(BJ)": {"core_hours": 8.59, "card_hours": 0.17}, "ωB97M-V": {"core_hours": 50.27, "card_hours": 0.36}, "searches, and other runs": {"core_hours": 863.61, "card_hours": 0.36}}}